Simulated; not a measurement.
{"formula": "NH4CuPO4·H2O", "space_group": "Pmn2_1", "property": "relaxed structure and formation energy", "method": {"name": "r²SCAN+rVV10", "program": "dft", "known_error": "On layered crystals in our tests, it missed measured formation enthalpies by 0.08 eV per atom and volumes by 1.9% on average. Its competing phases and elements may have used any of our builds. Put on one zero, their energies agreed within 0.13 meV per atom in nine of ten, but about one magnetic run in fifty ended in another state."}, "notes": ["The hull is built from a list of measured and predicted phases of these elements, in the same method. Most of those were relaxed by a learned potential and then loosely by DFT, which in a few left the potential's cell as it was.", "In our tests the cohesive energies of 22 transition metals missed by 0.4 eV per atom on average, and a compound carries its elements' errors in proportion.", "The formation energy leaves out zero-point energy, which matters with so much hydrogen, and in our tests those of compounds rich in N–H bonds lay 0.06 to 0.19 eV per atom below their measured enthalpies.", "A label such as H1 counts that element's sites, in the structure's order.", "A real form can lie above another if it is made at high pressure or temperature. DFT can also misrank two forms, as r²SCAN puts rutile above anatase, and hcp Co above bcc.", "r²SCAN binds monovalent Cu in oxides too weakly against divalent Cu and the metal, by about 0.1 eV for each Cu atom in our test against measurement. So it makes Cu₂O unstable against CuO and Cu, though the real one is stable.", "Without a U, the gap in r²SCAN+rVV10 of a compound with moments on an open d shell can be several times too narrow.", "r²SCAN+rVV10 can choose the wrong magnetic order, or give one to a crystal that really has none."], "caution": "Some of these results are doubtful; see the notes after them.", "structure": {"cell": {"a": 5.692, "b": 8.659, "c": 4.694}, "sites": [["N", "2a", 0, 0.0334, 0], ["H", "2a", 0, 0.9648, 0.1841], ["H", "2a", 0, 0.964, 0.8181], ["H", "4b", 0.1371, 0.3249, 0.4772], ["H", "4b", 0.1484, 0.1007, 0.9983], ["Cu", "2a", 0, 0.4737, 0.9075], ["P", "2a", 0, 0.6929, 0.4616], ["O", "2a", 0, 0.3112, 0.6016], ["O", "2a", 0, 0.6558, 0.1417], ["O", "2a", 0, 0.8699, 0.4936], ["O", "4b", 0.2191, 0.624, 0.6115]], "relaxed_in": "r²SCAN+rVV10", "before_relaxation": {"source": "a measured one from the Crystallography Open Database", "space_group": "Pmn2_1", "cell": {"a": 5.683, "b": 8.686, "c": 4.755}, "sites": [["N", "2a", 0, 0.026, 0], ["H", "2a", 0, 0.965, 0.132], ["H", "2a", 0, 0.965, 0.863], ["H", "4b", 0.103, 0.305, 0.477], ["H", "4b", 0.12, 0.087, 0.991], ["Cu", "2a", 0, 0.4796, 0.869], ["P", "2a", 0, 0.6936, 0.435], ["O", "2a", 0, 0.29, 0.57], ["O", "2a", 0, 0.667, 0.124], ["O", "2a", 0, 0.8654, 0.496], ["O", "4b", 0.217, 0.616, 0.577]]}}, "values": {"formation_energy_eV_per_atom": -1.216, "energy_above_hull_meV_per_atom": 19, "cohesive_energy_eV_per_atom": 4.13, "band_gap_eV": 0.34, "gap_is_direct": false, "least_direct_gap_eV": 0.42, "density_g_per_cm3": 2.79, "volume_Å3_per_atom": 8.26, "magnetic_order": "ferromagnetic", "kind_of_order_is_decided_in_this_method": false, "net_moment_μB_per_formula_unit": 1.0, "dimensions_of_bonding": 2, "is_polar": true, "nearest_neighbours_Å": {"H–O": 0.98, "N–H": 1.03, "P–O": 1.54, "Cu–O": 1.92}, "neighbours": {"N": "4 H (2 at 1.03, 1 at 1.04 and 1 at 1.05 Å)", "H1 and H2": "1 N at 1.04 to 1.05 Å, facing 1 O at 1.67 to 1.73 Å (N–H···O 173 to 175°)", "H3": "1 O at 0.98 Å, facing 1 O at 1.95 Å (O–H···O 152°)", "H4": "1 N at 1.03 Å, facing 1 O at 2.02 Å (N–H···O 153°)", "Cu": "6 O at 1.92 to 2.28 Å [CuO₆ octahedron, uneven bonds, angles 66 to 103°]", "P": "4 O (2 at 1.54 and 2 at 1.55 Å)", "O1": "2 H at 0.98 Å (105° apart) and 1 Cu at 2.01 Å", "O2": "1 P at 1.54 Å and 1 Cu at 1.92 Å (P–O–Cu 137°)", "O3": "1 P at 1.54 Å", "O4": "1 P at 1.55 Å and 2 Cu at 2.05 and 2.28 Å"}, "shortest_distances_of_other_pairs_Å": {"Cu–Cu": 3.72}, "lowest_mixture_of_other_formulas": [{"formula": "NH4H2PO4", "space_group": "Fdd2", "share_of_atoms": 0.629, "formation_energy_eV_per_atom": -1.296, "structure_is_from": "the Materials Project"}, {"formula": "Cu9O2(PO4)4(OH)2", "space_group": "P-1", "share_of_atoms": 0.167, "formation_energy_eV_per_atom": -1.509, "structure_is_from": "the Materials Project"}, {"formula": "H2O", "space_group": "R-3", "share_of_atoms": 0.157, "formation_energy_eV_per_atom": -1.067, "structure_is_from": "the Materials Project"}, {"formula": "Cu", "share_of_atoms": 0.029}, {"formula": "N2", "space_group": "P4_2/mnm", "share_of_atoms": 0.019, "formation_energy_eV_per_atom": -0.047, "structure_is_from": "the Materials Project"}], "energy_above_that_mixture_meV_per_atom": 19}, "measured": ["Measured at an unlisted temperature: a = 5.683 Å, b = 8.686 Å and c = 4.755 Å (Zhurnal Neorganicheskoi Khimii 49, 751, 2004; COD 1537458). The relaxed volume is 1.4% smaller. In the measured cell, the relaxed fractional coordinates put every atom but H within 0.19 Å of its measured place, and every H within 0.33 Å. A measured place of H is often rough, above all where it was found with X-rays, which hardly see H and put it too near the atom that it is bonded to.", "Measured: volume 8.38 Å³/atom (diffraction)."], "notes_on_the_results": {"notes": ["DFT reaches this structure both by itself and after a learned potential has taken the relaxation's first steps. No distortion of lower symmetry was looked for, except any that an order of spins or orbitals brings, so the crystal may be unstable against one.", "Through its 6 O, Cu shares an edge with 1 P, and corners with 4 Cu (Cu–O–Cu 119°) and 3 P. Through its 4 O, P shares an edge with 1 Cu, and corners with 3 Cu. That count leaves out N.", "The strongest bonds, judged by their lengths, form layers and separate NH₄ groups, and the shortest contact between those is H–O at 1.67 Å. Between atoms other than H it is N–O at 2.72 Å.", "The formation energy is relative to N₂ molecules, H₂ molecules, fcc Cu, black P (measured enthalpies usually start from red P or else from white P, which lies higher) and O₂ molecules.", "Another structure of this formula, one from the Materials Project in space group P2_1/c, lies 19 meV per atom below the crystal. That structure has a formation energy of −1.236 eV per atom and 8.4 Å³ per atom, and is listed with 56 atoms in its primitive cell. On its own mesh of k-points, that structure's gap is 1.9 eV in r²SCAN+rVV10 (a full calculation may find another magnetic order, and a gap that differs by about 1 eV). The Materials Project or the COD lists a sample in that space group.", "The magnetic order is undecided, since the lowest states are too close to rank with confidence.", "The band gap is indirect, from the zone-boundary point k = (0, 0.5, 0) to a point near k = (0, 0.5, 0.38). Both edges of the gap belong to the minority spin. The least direct gap within one spin lies at a point near k = (0, 0.5, 0.15). Here k is in the reciprocal axes of the conventional cell."]}, "run_times": {"relaxation_and_ground_state": ["The learned potential PET-MAD, first guess at the structure, which DFT may not use (28 atoms): 23 s on 4 vCPUs (AMD EPYC).", "r²SCAN+rVV10 single point, 33 runs (spin-polarised): from 9 s (28 atoms, 48 k-points) to 35 s (56 atoms, 75 k-points, light settings) on 16 vCPUs (AMD EPYC), summing to 9.4 min.", "r²SCAN+rVV10 single point, 2 runs (28 atoms): 11 s (72 k-points, light settings) and 25 s (36 k-points, spin-polarised) on 4 vCPUs (AMD EPYC).", "r²SCAN+rVV10 relaxation, 10 runs (spin-polarised): from 12 s (28 atoms, 48 k-points, 2 steps) to 92 s (28 atoms, 180 k-points, 13 steps) on 16 vCPUs (AMD EPYC), summing to 6.1 min.", "r²SCAN+rVV10 single point with band energies, 2 runs (28 atoms, 168 k-points, spin-polarised): 20 s (bands at 28 k-points) and 36 s (bands at 128 k-points) on 16 vCPUs (AMD EPYC).", "Together these used 4.4 vCPU-hours."]}}